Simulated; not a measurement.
{"material": "amorphous In₀.₈Mg₀.₂O₁.₄ on monolayer WSe₂", "family": "amorphous insulators on monolayer channels", "design": {"channel": "WSe2", "host": "In", "guest": "Mg", "share": 0.2, "nitrogen": 0}, "what": "one periodic stack of amorphous In₀.₈Mg₀.₂O₁.₄ and monolayer WSe₂, with two interfaces", "formula": "In48Mg12W12H8O88Se24", "method": "A stack is periodic, with one perfect trigonal prismatic sheet of 12 formula units between the two faces of a film of the insulator. The film was melted and quenched alone by the learned potential PET-MAD, with every mass set to 25 u, and four hydrogens on each face, which extra anions balance (two H₂O in an oxide). Restraints kept it within 21 Å, the anions apart, and each hydrogen on an anion near its face. That potential, with D3's dispersion, laid the sheet on the film and set the stack's height. Then r²SCAN+rVV10 relaxed its atoms for up to about eight steps at Γ, and r²SCAN at one other k-point lined up the sheet and the film's middle by the potentials at their atoms. The insulator's edges are medians over 6 cells of the glass alone, which PET-MAD quenched and r²SCAN relaxed. They are from PBE0 with 1/ε∞ of exact exchange, in one snapshot of PET-MAD's zero-point and 300 K vibrations. The sheet is cut from the 2H crystal, as r²SCAN+rVV10 relaxes that. Its edges are the free sheet's in HSE06, each moved as spin–orbit coupling moves r²SCAN's. The code is our DFT code, but for the crystal, the spin–orbit shifts and the glass's ε∞, which are VASP's.", "check_against_measurements": {"summary": "This method failed its check, against 20 barriers for holes by photoemission on MoS₂ and WS₂ of one or more layers. A change of insulator was 1.31 eV off (root mean square), where 0.5 was allowed and predicting no change gives 1.28. The values were 1.0 eV off, and the worst, one each of TiO₂ and ZnO, 2.5 eV. Three changes of channel on silica were 0.95 eV off, against 0.57. Six conduction edges by internal photoemission were from 0.4 eV too low to 1.4 eV too high. These figures are from before hydrogen was tethered to the anions in the melt. The channel's gap, which the barrier for electrons subtracts, is unchecked, as are the density, the permittivity and the bonds.", "properties": {}}, "caveats": ["The barriers rest on the dipoles of the film's faces, which the potential and the assumed amount of hydrogen set, and the standard errors leave that out. The potential feels no long-range field, and nothing keeps a film unpolarised. So a stack's barriers are for the film's middle, between faces whose own can differ by 2 eV. An insulator that is grown on a sheet may meet it quite differently, and its screening of the sheet's gap isn't included.", "A stack has a gap if r²SCAN gives it over 0.3 eV at its one k-point. The others are averaged in, and the mean is unsound if they are the majority.", "By our own rule, a cell is partly crystallised if its cations' strongest Bragg peak is over half a perfect crystal's. Glassy ones have 0.15 to 0.4 of it, and some lie between.", "The hybrid's gaps of these glasses can miss those of real films by about 2 eV either way. Silica's is 9.9 eV against a measured 8.9 (Afanas'ev and Stesmans, 2000).", "The quick quench leaves defects in some films, such as molecules of water, or silicon with under four anions."], "this_stack": {"electron_barrier_ev": -0.974, "hole_barrier_ev": 2.042, "r2scan_gap_at_one_k_point_ev": 1.462}, "mean_of_all_stacks": {"electron_barrier_ev": -1.091, "hole_barrier_ev": 2.159, "percent_with_a_gap": 100.0}, "partly_crystallised": false, "strongest_bragg_peak_of_the_cations": 0.306, "closest_pair_across_without_hydrogen": {"atoms": "Se–O", "angstrom": 2.92}, "hydrogens_on_no_anion": 0, "oxygens_with_two_or_more_hydrogens": 0, "quench_ps": 15.3, "structure_from_learned_potential": {"lattice_angstrom": [[11.424, 0.0, 0.0], [-5.712, 9.894, 0.0], [0.0, 0.0, 25.741]], "sites_fractional": [["W", 0.182, 0.6593, 0.0663], ["Se", 0.8493, 0.3276, 0.002], ["Se", 0.8483, 0.327, 0.1314], ["W", 0.349, 0.9935, 0.0671], ["Se", 0.0154, 0.6614, 0.0024], ["Se", 0.0167, 0.659, 0.1313], ["W", 0.1823, 0.1605, 0.0681], ["Se", 0.8497, 0.827, 0.0034], ["Se", 0.8477, 0.8274, 0.1324], ["W", 0.3487, 0.4942, 0.067], ["Se", 0.0156, 0.1596, 0.0033], ["Se", 0.0148, 0.1608, 0.132], ["W", 0.5158, 0.8271, 0.0666], ["Se", 0.1819, 0.4932, 0.0023], ["Se", 0.182, 0.4939, 0.1317], ["W", 0.5159, 0.3282, 0.0666], ["Se", 0.1806, 0.9917, 0.0045], ["Se", 0.183, 0.994, 0.1326], ["W", 0.6821, 0.6608, 0.0676], ["Se", 0.3483, 0.3265, 0.0027], ["Se", 0.35, 0.3286, 0.1318], ["W", 0.848, 0.9936, 0.0675], ["Se", 0.516, 0.6597, 0.0028], ["Se", 0.515, 0.6612, 0.1316], ["W", 0.6821, 0.1613, 0.0664], ["Se", 0.349, 0.8273, 0.002], ["Se", 0.3481, 0.8251, 0.1306], ["W", 0.8492, 0.4938, 0.0668], ["Se", 0.5147, 0.1605, 0.0017], ["Se", 0.516, 0.1624, 0.1302], ["W", 0.0148, 0.8262, 0.0684], ["Se", 0.6829, 0.4951, 0.0022], ["Se", 0.6824, 0.4934, 0.1312], ["W", 0.0156, 0.3277, 0.0671], ["Se", 0.6826, 0.9948, 0.0025], ["Se", 0.6811, 0.9948, 0.1311], ["O", 0.2155, 0.9072, 0.7481], ["O", 0.9142, 0.4469, 0.7446], ["O", 0.6938, 0.4372, 0.4539], ["O", 0.3641, 0.6352, 0.8925], ["O", 0.73, 0.955, 0.4071], ["In", 0.4445, 0.7148, 0.42], ["O", 0.1997, 0.1495, 0.7981], ["In", 0.2016, 0.4935, 0.8438], ["O", 0.8145, 0.4577, 0.8365], ["O", 0.0355, 0.3437, 0.805], ["Mg", 0.395, 0.2307, 0.372], ["In", 0.8668, 0.9513, 0.6594], ["In", 0.9841, 0.6177, 0.8032], ["O", 0.7371, 0.8196, 0.7306], ["O", 0.6584, 0.8521, 0.2474], ["O", 0.3132, 0.9527, 0.5309], ["In", 0.9836, 0.1026, 0.5298], ["O", 0.5748, 0.5682, 0.2498], ["In", 0.2872, 0.4954, 0.5356], ["O", 0.5887, 0.1332, 0.4698], ["O", 0.2029, 0.6453, 0.7171], ["O", 0.4799, 0.0028, 0.2247], ["Mg", 0.4084, 0.1187, 0.4819], ["O", 0.9893, 0.691, 0.5329], ["O", 0.9597, 0.1246, 0.6106], ["O", 0.1803, 0.6567, 0.8223], ["O", 0.7751, 0.9146, 0.523], ["O", 0.747, 0.7602, 0.624], ["Mg", 0.5492, 0.9806, 0.6358], ["In", 0.4859, 0.8527, 0.2748], ["O", 0.8773, 0.6462, 0.2392], ["In", 0.1099, 0.8798, 0.4968], ["In", 0.6054, 0.0702, 0.391], ["O", 0.4698, 0.2538, 0.546], ["O", 0.1697, 0.3205, 0.7167], ["O", 0.4566, 0.8657, 0.7072], ["In", 0.5275, 0.1408, 0.8451], ["O", 0.9125, 0.9892, 0.8369], ["O", 0.2399, 0.9907, 0.4318], ["In", 0.5352, 0.6809, 0.8455], ["In", 0.8617, 0.8109, 0.7894], ["O", 0.6408, 0.4751, 0.6257], ["In", 0.9384, 0.7114, 0.3183], ["O", 0.6942, 0.655, 0.8328], ["In", 0.2175, 0.6034, 0.3166], ["O", 0.5047, 0.2917, 0.2421], ["O", 0.5094, 0.3127, 0.8548], ["O", 0.8149, 0.4125, 0.5511], ["O", 0.7579, 0.3317, 0.279], ["O", 0.6328, 0.4936, 0.7397], ["O", 0.2162, 0.1945, 0.3679], ["In", 0.3375, 0.7908, 0.5485], ["Mg", 0.6574, 0.4727, 0.8168], ["O", 0.0236, 0.0896, 0.4476], ["In", 0.5957, 0.6371, 0.3276], ["O", 0.225, 0.088, 0.8982], ["O", 0.2315, 0.6715, 0.3929], ["In", 0.7854, 0.4819, 0.6961], ["In", 0.182, 0.9634, 0.8277], ["In", 0.8166, 0.6447, 0.5833], ["Mg", 0.8288, 0.2002, 0.6307], ["Mg", 0.6167, 0.7508, 0.5612], ["O", 0.0196, 0.571, 0.3133], ["O", 0.1948, 0.3434, 0.8972], ["O", 0.2921, 0.802, 0.2915], ["In", 0.8123, 0.2894, 0.8022], ["In", 0.0662, 0.9919, 0.3894], ["In", 0.0222, 0.5377, 0.5838], ["Mg", 0.5353, 0.1903, 0.7056], ["In", 0.3884, 0.4046, 0.7404], ["O", 0.714, 0.285, 0.667], ["O", 0.9382, 0.4983, 0.4346], ["O", 0.0813, 0.3412, 0.3951], ["In", 0.1229, 0.5119, 0.4418], ["O", 0.6093, 0.1753, 0.7714], ["In", 0.352, 0.6713, 0.6601], ["In", 0.2846, 0.073, 0.5931], ["Mg", 0.1298, 0.2896, 0.6343], ["O", 0.3579, 0.9552, 0.8413], ["O", 0.1724, 0.5904, 0.5209], ["In", 0.1182, 0.2698, 0.3216], ["In", 0.3906, 0.386, 0.2631], ["O", 0.2727, 0.4813, 0.6164], ["O", 0.4838, 0.5407, 0.5524], ["Mg", 0.6584, 0.6498, 0.6924], ["In", 0.4352, 0.4262, 0.6229], ["O", 0.3986, 0.2363, 0.7242], ["O", 0.6631, 0.8325, 0.9043], ["O", 0.8602, 0.1829, 0.4894], ["In", 0.2187, 0.2886, 0.4419], ["O", 0.1358, 0.9389, 0.647], ["O", 0.4883, 0.8007, 0.6018], ["O", 0.4158, 0.2991, 0.4451], ["O", 0.1581, 0.2984, 0.518], ["O", 0.7283, 0.025, 0.6683], ["In", 0.0744, 0.4355, 0.716], ["Mg", 0.6113, 0.4748, 0.3974], ["In", 0.6263, 0.27, 0.5938], ["O", 0.0039, 0.0171, 0.7222], ["In", 0.692, 0.4684, 0.2582], ["In", 0.5515, 0.4394, 0.5042], ["O", 0.4582, 0.7036, 0.3329], ["O", 0.9555, 0.0916, 0.3414], ["In", 0.7853, 0.3174, 0.4759], ["O", 0.8121, 0.1101, 0.7784], ["In", 0.7411, 0.0034, 0.8546], ["O", 0.1108, 0.8869, 0.3347], ["O", 0.7931, 0.241, 0.3924], ["In", 0.5671, 0.1649, 0.2779], ["O", 0.7586, 0.5321, 0.3431], ["O", 0.2382, 0.4493, 0.2839], ["O", 0.1211, 0.0311, 0.5414], ["O", 0.8014, 0.7887, 0.3269], ["O", 0.0039, 0.3788, 0.6375], ["In", 0.861, 0.4159, 0.352], ["In", 0.3181, 0.2799, 0.8587], ["O", 0.2076, 0.7124, 0.6161], ["O", 0.9239, 0.6926, 0.7369], ["In", 0.0187, 0.1542, 0.7804], ["O", 0.9306, 0.6089, 0.6394], ["In", 0.7674, 0.9498, 0.3221], ["O", 0.7075, 0.1582, 0.8735], ["O", 0.199, 0.2103, 0.2541], ["O", 0.5002, 0.7988, 0.4996], ["O", 0.4582, 0.1112, 0.3485], ["O", 0.4419, 0.8942, 0.4085], ["Mg", 0.9068, 0.1553, 0.4149], ["In", 0.6618, 0.0147, 0.5094], ["In", 0.3364, 0.8221, 0.7763], ["In", 0.2086, 0.0802, 0.7079], ["O", 0.6386, 0.0301, 0.311], ["O", 0.3156, 0.5146, 0.4522], ["O", 0.3748, 0.4748, 0.8153], ["O", 0.0021, 0.7926, 0.8385], ["O", 0.2711, 0.2329, 0.6314], ["Mg", 0.8681, 0.6103, 0.4703], ["In", 0.1055, 0.7627, 0.6824], ["In", 0.6507, 0.946, 0.7399], ["O", 0.6009, 0.6458, 0.4131], ["O", 0.4618, 0.568, 0.688], ["In", 0.7656, 0.8133, 0.4522], ["O", 0.4548, 0.0932, 0.638], ["O", 0.4798, 0.4143, 0.34], ["O", 0.942, 0.8005, 0.4369], ["O", 0.7267, 0.6483, 0.5121], ["O", 0.6702, 0.11, 0.5793], ["In", 0.2808, 0.8851, 0.3687], ["O", 0.545, 0.8533, 0.8107], ["H", 0.2022, 0.1286, 0.26], ["H", 0.9402, 0.617, 0.2291], ["H", 0.6471, 0.7642, 0.2381], ["H", 0.3844, 0.9715, 0.2221], ["H", 0.3579, 0.7158, 0.8972], ["H", 0.7367, 0.8144, 0.9086], ["H", 0.1071, 0.2706, 0.9072], ["H", 0.1358, 0.0668, 0.9093]]}, "structure_after_r2scan": {"lattice_angstrom": [[11.424, 0.0, 0.0], [-5.712, 9.894, 0.0], [0.0, 0.0, 25.741]], "sites_fractional": [["W", 0.1883, 0.6592, 0.0666], ["Se", 0.8558, 0.3274, 0.0015], ["Se", 0.8552, 0.3263, 0.1321], ["W", 0.3561, 0.9935, 0.0675], ["Se", 0.0214, 0.6611, 0.0024], ["Se", 0.0231, 0.6583, 0.132], ["W", 0.1888, 0.1598, 0.068], ["Se", 0.8562, 0.8265, 0.0033], ["Se", 0.8538, 0.827, 0.1333], ["W", 0.3552, 0.4939, 0.0668], ["Se", 0.0218, 0.1588, 0.0028], ["Se", 0.0213, 0.1602, 0.1324], ["W", 0.5228, 0.8269, 0.0665], ["Se", 0.1881, 0.4934, 0.002], ["Se", 0.1885, 0.4933, 0.132], ["W", 0.5221, 0.3272, 0.0666], ["Se", 0.1868, 0.9904, 0.0046], ["Se", 0.1898, 0.9936, 0.1334], ["W", 0.6886, 0.6604, 0.0678], ["Se", 0.3547, 0.3261, 0.0023], ["Se", 0.3565, 0.3286, 0.132], ["W", 0.8544, 0.9931, 0.0676], ["Se", 0.5228, 0.6595, 0.0022], ["Se", 0.521, 0.6607, 0.132], ["W", 0.6889, 0.1613, 0.0665], ["Se", 0.3556, 0.8272, 0.0018], ["Se", 0.3547, 0.8241, 0.131], ["W", 0.8558, 0.493, 0.067], ["Se", 0.5211, 0.1598, 0.0014], ["Se", 0.5233, 0.1627, 0.131], ["W", 0.021, 0.8257, 0.0689], ["Se", 0.6894, 0.4946, 0.0022], ["Se", 0.6885, 0.4922, 0.1317], ["W", 0.0217, 0.3269, 0.067], ["Se", 0.6894, 0.9951, 0.0022], ["Se", 0.6877, 0.9946, 0.1318], ["O", 0.2145, 0.9098, 0.7478], ["O", 0.9107, 0.4473, 0.7437], ["O", 0.6903, 0.4346, 0.4549], ["O", 0.3683, 0.6464, 0.8917], ["O", 0.7258, 0.953, 0.4076], ["In", 0.4413, 0.7134, 0.4198], ["O", 0.2091, 0.1604, 0.7978], ["In", 0.2055, 0.5004, 0.8446], ["O", 0.8143, 0.46, 0.8355], ["O", 0.0408, 0.3527, 0.8045], ["Mg", 0.3903, 0.2277, 0.3708], ["In", 0.8621, 0.9526, 0.6618], ["In", 0.9838, 0.6214, 0.8019], ["O", 0.7338, 0.8302, 0.7325], ["O", 0.6564, 0.8495, 0.2474], ["O", 0.3094, 0.95, 0.5306], ["In", 0.9803, 0.0998, 0.53], ["O", 0.5729, 0.5671, 0.2498], ["In", 0.2842, 0.4934, 0.5357], ["O", 0.5872, 0.1311, 0.4694], ["O", 0.1992, 0.6455, 0.7172], ["O", 0.4757, 0.9982, 0.2244], ["Mg", 0.4061, 0.1152, 0.481], ["O", 0.9854, 0.6889, 0.5332], ["O", 0.9564, 0.123, 0.6112], ["O", 0.1797, 0.6609, 0.8223], ["O", 0.7722, 0.9118, 0.5234], ["O", 0.7435, 0.7588, 0.6264], ["Mg", 0.5465, 0.9781, 0.6354], ["In", 0.4835, 0.8497, 0.2744], ["O", 0.8753, 0.6458, 0.2397], ["In", 0.1065, 0.8767, 0.4965], ["In", 0.602, 0.0681, 0.3904], ["O", 0.4647, 0.2472, 0.5448], ["O", 0.1679, 0.3194, 0.7167], ["O", 0.4536, 0.8642, 0.7078], ["In", 0.5295, 0.1404, 0.844], ["O", 0.9228, 0.9992, 0.8377], ["O", 0.2363, 0.9884, 0.4317], ["In", 0.5407, 0.6903, 0.8461], ["In", 0.8672, 0.8219, 0.7878], ["O", 0.6375, 0.4686, 0.6219], ["In", 0.9339, 0.709, 0.3192], ["O", 0.6976, 0.663, 0.8304], ["In", 0.2133, 0.6009, 0.3164], ["O", 0.5021, 0.2904, 0.2416], ["O", 0.5105, 0.3127, 0.8515], ["O", 0.8146, 0.4067, 0.5515], ["O", 0.7529, 0.329, 0.2795], ["O", 0.631, 0.4947, 0.7394], ["O", 0.2116, 0.1916, 0.3679], ["In", 0.3344, 0.7887, 0.5485], ["Mg", 0.6593, 0.4795, 0.8168], ["O", 0.0202, 0.0869, 0.4478], ["In", 0.5931, 0.6338, 0.328], ["O", 0.2277, 0.0923, 0.8984], ["O", 0.2281, 0.6698, 0.3927], ["In", 0.7817, 0.4822, 0.695], ["In", 0.1831, 0.9696, 0.8278], ["In", 0.8146, 0.6469, 0.584], ["Mg", 0.8268, 0.2016, 0.6297], ["Mg", 0.6132, 0.7481, 0.5615], ["O", 0.0157, 0.57, 0.3149], ["O", 0.1972, 0.3496, 0.8976], ["O", 0.2895, 0.7995, 0.2916], ["In", 0.815, 0.2928, 0.8022], ["In", 0.0621, 0.9893, 0.3892], ["In", 0.0198, 0.5369, 0.5837], ["Mg", 0.5334, 0.1865, 0.705], ["In", 0.3873, 0.4027, 0.7426], ["O", 0.7112, 0.2846, 0.6667], ["O", 0.9348, 0.4961, 0.4349], ["O", 0.0784, 0.3389, 0.395], ["In", 0.1197, 0.5099, 0.4414], ["O", 0.6067, 0.1567, 0.7691], ["In", 0.3493, 0.671, 0.6608], ["In", 0.2821, 0.0727, 0.5922], ["Mg", 0.1274, 0.2892, 0.6339], ["O", 0.357, 0.9577, 0.841], ["O", 0.1694, 0.5886, 0.5208], ["In", 0.1151, 0.2671, 0.321], ["In", 0.3884, 0.3851, 0.2621], ["O", 0.2707, 0.4821, 0.6167], ["O", 0.4801, 0.5379, 0.5531], ["Mg", 0.6551, 0.6575, 0.6969], ["In", 0.4337, 0.4273, 0.6246], ["O", 0.4004, 0.2386, 0.7212], ["O", 0.6768, 0.8381, 0.9043], ["O", 0.8586, 0.1805, 0.4897], ["In", 0.2159, 0.2869, 0.4416], ["O", 0.1338, 0.9394, 0.6466], ["O", 0.4852, 0.7978, 0.602], ["O", 0.415, 0.3, 0.4442], ["O", 0.1565, 0.2954, 0.5185], ["O", 0.7261, 0.0295, 0.669], ["In", 0.0722, 0.4357, 0.7164], ["Mg", 0.6035, 0.4696, 0.3985], ["In", 0.6226, 0.2676, 0.5932], ["O", 0.0039, 0.0157, 0.7242], ["In", 0.6899, 0.467, 0.2574], ["In", 0.5478, 0.4359, 0.5055], ["O", 0.4572, 0.703, 0.3333], ["O", 0.9514, 0.09, 0.3416], ["In", 0.7832, 0.3151, 0.476], ["O", 0.8219, 0.1188, 0.7787], ["In", 0.7497, 0.0102, 0.8555], ["O", 0.1072, 0.8846, 0.3347], ["O", 0.7901, 0.2392, 0.3928], ["In", 0.5624, 0.1616, 0.2768], ["O", 0.7527, 0.5293, 0.3435], ["O", 0.2367, 0.4484, 0.2843], ["O", 0.1146, 0.0254, 0.5419], ["O", 0.7986, 0.7874, 0.3285], ["O", 0.0023, 0.3784, 0.6378], ["In", 0.8559, 0.4134, 0.3521], ["In", 0.3218, 0.2855, 0.8611], ["O", 0.2052, 0.7118, 0.6161], ["O", 0.9209, 0.6952, 0.7356], ["In", 0.0266, 0.1625, 0.7807], ["O", 0.9283, 0.608, 0.639], ["In", 0.7639, 0.9474, 0.3221], ["O", 0.7119, 0.164, 0.8727], ["O", 0.1964, 0.21, 0.2534], ["O", 0.4964, 0.7957, 0.4999], ["O", 0.4546, 0.1087, 0.3481], ["O", 0.4383, 0.8927, 0.4088], ["Mg", 0.9041, 0.1534, 0.4147], ["In", 0.6592, 0.012, 0.5086], ["In", 0.3343, 0.8247, 0.7764], ["In", 0.2089, 0.0814, 0.707], ["O", 0.635, 0.0276, 0.311], ["O", 0.312, 0.5126, 0.4523], ["O", 0.3781, 0.48, 0.8162], ["O", 0.0034, 0.7972, 0.8369], ["O", 0.2688, 0.2329, 0.6303], ["Mg", 0.8643, 0.6076, 0.4707], ["In", 0.1027, 0.7634, 0.682], ["In", 0.6487, 0.9636, 0.7421], ["O", 0.5967, 0.6434, 0.4138], ["O", 0.458, 0.5661, 0.6894], ["In", 0.7622, 0.8108, 0.4524], ["O", 0.4508, 0.0895, 0.6376], ["O", 0.4741, 0.4119, 0.3397], ["O", 0.9384, 0.7978, 0.4367], ["O", 0.723, 0.6464, 0.5128], ["O", 0.6658, 0.1067, 0.5787], ["In", 0.2772, 0.8825, 0.3684], ["O", 0.5498, 0.8636, 0.8127], ["H", 0.1985, 0.1271, 0.2577], ["H", 0.9402, 0.6193, 0.2293], ["H", 0.6458, 0.7617, 0.2379], ["H", 0.3796, 0.9655, 0.2218], ["H", 0.3607, 0.7271, 0.8941], ["H", 0.7502, 0.8184, 0.9055], ["H", 0.1096, 0.2763, 0.9078], ["H", 0.1393, 0.07, 0.9113]]}, "definitions": "The barrier for holes is the channel's valence edge less the insulator's, and that for electrons is the insulator's conduction edge less the channel's. By our own rule, the glass's valence edge passes over one filled level for every 20 anions, which in oxides usually puts it 0.2 to 0.7 eV under the highest, and with nitrogen can put it further. Its conduction edge passes over up to as many empty levels that are spread over fewer than ten atoms.", "run_times": ["r²SCAN and HSE06 on the channel in our DFT code, 2 runs (3 to 12 atoms): 24 to 45 s each on 16 vCPUs (AMD EPYC, Intel Xeon).", "melt, quench and vibrations of the glass with PET-MAD, 6 runs (120 atoms): 2,416 to 3,695 s each on 4 vCPUs (AMD EPYC).", "r²SCAN relaxation of the glass in our DFT code, 6 runs (120 atoms): 203 to 522 s each on 16 vCPUs (AMD EPYC).", "levels of the glass in our DFT code, once with HSE06 and twice with dielectric-dependent PBE0, 6 runs (120 atoms): 329 to 524 s each on 16 vCPUs (AMD EPYC).", "melt and quench of the film with PET-MAD, 16 runs (156 atoms): 2,394 to 3,899 s each on 4 vCPUs (AMD EPYC).", "relaxation of the sheet on the film with PET-MAD and D3, 16 runs (192 atoms): 492 to 819 s each on 4 vCPUs (AMD EPYC).", "r²SCAN+rVV10 relaxation of the stack in our DFT code, 16 runs (192 atoms): 117 to 301 s each on 16 vCPUs (AMD EPYC, Intel Xeon)."]}